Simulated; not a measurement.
{"material": "amorphous Co₈₅B₁₀Ga₅", "nominal_atomic_percent": {"B": 10.0, "Co": 85.0, "Ga": 5.0}, "how_its_cells_were_made": "The learned potential PET-OMat-S 1.0 cooled 4 melts of about 100 atoms (starting temperature 2500 to 2700 K) at 70 to 220 K/ps, with its pressure corrected to DFT's, to 45% of their starting temperature, and then to 300 K in a few ps. VASP, in r²SCAN at one k-point, with collinear spin from a ferromagnetic start, then relaxed each glass's atoms and volume at 0 K. So fast a quench leaves more disorder than a real glass has, and the composition may really crystallise or unmix.", "cell": "Number 1 of 4. One cell's values scatter about the glass's.", "atoms_in_the_cell": {"B": 10, "Co": 85, "Ga": 5}, "structure": {"method": "A learned potential's quench, relaxed in r²SCAN by VASP.", "cubic_cell_side_angstrom": 10.174, "positions_angstrom": {"B": [[9.97, 2.79, 9.24], [1.29, 3.69, 3.07], [5.91, 2.22, 4.11], [7.99, 2.78, 6.57], [0.13, 1.29, 8.3], [4.76, 3.27, 7.77], [3.31, 8.4, 9.01], [8.11, 7.55, 4.27], [1.39, 1.73, 5.54], [3.7, 2.41, 8.98]], "Co": [[1.69, 5.03, 1.66], [5.24, 2.9, 2.2], [0.82, 5.5, 6.76], [1.93, 3.62, 5.28], [3.99, 6.16, 4.0], [8.61, 2.25, 2.1], [0.65, 8.95, 1.17], [1.3, 9.0, 9.05], [6.17, 6.84, 3.87], [6.76, 7.71, 9.95], [6.73, 3.64, 8.41], [6.61, 8.4, 5.7], [4.42, 8.74, 3.22], [2.05, 7.91, 4.63], [10.15, 2.41, 4.07], [4.78, 5.27, 8.16], [4.92, 10.06, 6.89], [7.1, 6.05, 8.18], [5.61, 1.46, 8.48], [4.13, 0.78, 2.64], [2.02, 0.78, 0.89], [7.3, 0.46, 6.71], [8.87, 9.0, 5.66], [3.31, 2.01, 6.91], [4.43, 5.14, 1.67], [5.42, 7.29, 1.75], [7.82, 7.18, 1.94], [2.64, 4.19, 7.71], [9.44, 9.69, 7.95], [9.43, 1.36, 6.15], [6.28, 5.42, 0.07], [7.5, 8.38, 7.79], [2.11, 9.51, 2.88], [4.55, 1.17, 0.43], [6.67, 1.12, 2.64], [5.02, 7.59, 7.75], [3.03, 6.29, 6.17], [7.07, 4.51, 6.2], [3.5, 9.12, 0.78], [2.34, 6.67, 8.31], [3.22, 0.34, 8.79], [9.69, 0.88, 0.02], [8.34, 1.92, 8.35], [5.58, 6.19, 6.02], [2.9, 8.71, 7.06], [0.61, 3.01, 7.2], [2.07, 1.79, 3.35], [3.31, 4.03, 3.35], [8.45, 0.59, 4.11], [8.5, 3.62, 0.12], [0.7, 10.11, 4.75], [5.05, 3.47, 10.03], [1.43, 0.44, 7.09], [5.69, 0.27, 4.68], [7.44, 10.1, 9.39], [1.75, 2.26, 9.18], [0.7, 8.15, 6.64], [4.04, 2.28, 4.6], [0.59, 2.89, 1.15], [4.21, 4.26, 5.93], [9.54, 4.38, 2.78], [7.01, 9.0, 3.35], [4.26, 6.87, 9.95], [9.55, 8.74, 3.28], [0.13, 0.69, 2.41], [5.89, 2.38, 6.2], [5.71, 4.31, 4.13], [5.9, 9.6, 1.25], [9.66, 6.9, 8.23], [6.93, 1.88, 0.36], [9.05, 8.39, 9.97], [8.63, 5.95, 0.04], [8.31, 9.83, 1.55], [1.55, 5.59, 4.09], [9.53, 4.28, 5.43], [4.41, 8.16, 5.39], [8.3, 6.6, 6.27], [8.92, 4.49, 7.88], [3.04, 2.95, 1.22], [5.23, 9.35, 9.2], [10.03, 6.9, 4.81], [7.94, 5.48, 4.15], [7.78, 2.89, 4.45], [0.69, 4.64, 9.28], [3.02, 4.82, 9.89]], "Ga": [[0.99, 6.81, 0.05], [2.81, 7.14, 2.09], [3.15, 0.1, 5.07], [0.0, 6.66, 2.36], [7.15, 4.51, 2.08]]}}, "density": {"method": "The volume that VASP's r²SCAN gave after the learned potential's quench.", "known_error": "Against 31 measured amorphous metals it was 3% high on average, and its root-mean-square error in a change was 9%.", "g_per_cm3": 8.62}}